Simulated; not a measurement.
{"formula": "Rb2TiCl5F", "space_group": "I4mm", "property": "Bader charges", "method": {"name": "r²SCAN+rVV10, with Bader's analysis of the density", "program": "our DFT code", "known_error": "In our tests on over 100 crystals, our DFT code's and VASP's mean charges of an element differed by 0.01 e in the median, and by about 0.3 e at most, in perchlorates, where our DFT code's match a calculation with all the electrons."}, "notes": ["A Bader charge is not an oxidation state: in a salt it's usually smaller, and in an alloy it also counts how the atoms share the space.", "Our own script averages the atoms' charges, and gives any maximum of the density on a bond between two like atoms of a non-metal or metalloid to those atoms.", "The remaining notes are on the crystal's structure and ground state.", "The gap of a halide in r²SCAN+rVV10 is typically 25 to 35% too narrow, by our tests."], "structure": {"cell": {"a": 6.95, "c": 9.604}, "sites": [["Rb", "4b", 0, 0.5, 0], ["Ti", "2a", 0, 0, 0.2464], ["Cl", "2a", 0, 0, 0.4921], ["Cl", "8c", 0.2399, 0.2399, 0.2495], ["F", "2a", 0, 0, 0.0571]], "relaxed_in": "r²SCAN+rVV10", "starting_structure": "a calculated one from the Alexandria database"}, "values": {"mean_charges_e": {"Rb": 0.88, "Ti": 2.2, "Cl": -0.66, "F": -0.67}, "mean_basin_volumes_Å3": {"Rb": 27.0, "Ti": 7.8, "Cl": 30.1, "F": 18.5}}, "ground_state": {"method": "r²SCAN+rVV10", "program": "our DFT code", "energy_above_hull_meV_per_atom": 17, "magnetic_order": "none"}, "run_times": {"this_property": ["Our DFT code, r²SCAN+rVV10 single point with Bader charges (9 atoms, 192 k-points): 15 s on 4 vCPUs (AMD EPYC)."]}}